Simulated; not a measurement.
{"material": "amorphous Zr₆₆Ni₃₄", "nominal_atomic_percent": {"Ni": 34.0, "Zr": 66.0}, "how_its_cells_were_made": "The learned potential PET-MAD-S 1.6 cooled 6 melts of about 100 atoms (starting temperature 1800 to 2000 K) at 14 to 16 K/ps, with its pressure corrected to DFT's, to 45% of their starting temperature, and then to 300 K in a few ps. VASP, in r²SCAN at one k-point, without spin, then relaxed each glass's atoms and volume at 0 K. So fast a quench leaves more disorder than a real glass has, and the composition may really crystallise or unmix.", "cell": "Number 4 of 6. One cell's values scatter about the glass's.", "atoms_in_the_cell": {"Ni": 34, "Zr": 66}, "structure": {"method": "A learned potential's quench, relaxed in r²SCAN by VASP.", "cubic_cell_side_angstrom": 12.304, "positions_angstrom": {"Ni": [[6.14, 5.91, 6.73], [1.26, 1.21, 6.02], [4.16, 5.52, 11.74], [8.74, 11.89, 0.29], [3.44, 10.55, 3.63], [3.47, 1.41, 1.14], [6.73, 11.21, 7.73], [3.61, 5.51, 7.57], [10.54, 6.95, 3.18], [4.21, 10.42, 7.78], [1.92, 6.26, 1.45], [10.92, 7.39, 11.46], [3.37, 10.99, 10.56], [0.52, 10.03, 3.34], [5.11, 2.84, 4.74], [9.38, 3.55, 11.58], [0.43, 9.28, 11.67], [0.07, 3.89, 1.7], [3.13, 6.86, 9.79], [8.51, 9.92, 8.99], [9.66, 8.13, 0.96], [8.27, 4.13, 1.67], [7.35, 9.4, 3.89], [2.88, 1.96, 8.15], [11.19, 12.18, 3.37], [0.11, 4.19, 8.58], [11.88, 8.22, 9.57], [10.23, 3.03, 8.88], [11.07, 2.71, 6.49], [1.74, 6.97, 5.7], [6.03, 7.55, 12.14], [8.3, 6.08, 8.11], [6.83, 1.62, 8.38], [0.54, 8.98, 7.35]], "Zr": [[11.73, 11.52, 5.81], [7.83, 6.99, 2.3], [12.25, 8.12, 1.51], [2.54, 1.31, 10.83], [8.23, 7.46, 10.54], [0.7, 5.49, 3.6], [5.41, 10.46, 5.44], [5.16, 11.86, 0.01], [9.22, 0.7, 7.91], [9.82, 9.59, 3.16], [0.39, 11.79, 10.85], [7.79, 3.59, 9.54], [8.42, 3.71, 6.58], [7.86, 11.85, 2.78], [3.9, 7.95, 7.4], [1.93, 11.75, 8.04], [6.64, 4.94, 4.3], [3.49, 8.14, 12.16], [2.55, 8.17, 3.16], [2.78, 2.86, 3.51], [5.11, 2.78, 10.83], [10.13, 1.04, 10.88], [8.66, 7.04, 5.35], [2.62, 4.19, 9.58], [12.15, 2.54, 4.05], [10.09, 8.06, 7.76], [5.49, 9.43, 10.07], [11.17, 5.32, 6.4], [11.84, 8.22, 5.05], [1.63, 12.3, 3.64], [5.18, 3.36, 1.65], [10.42, 5.4, 0.79], [6.89, 5.05, 12.1], [0.06, 1.6, 8.44], [4.86, 0.39, 3.08], [7.46, 11.91, 10.28], [7.54, 9.63, 0.46], [11.33, 10.73, 8.54], [5.13, 3.44, 7.34], [3.76, 0.83, 5.89], [2.0, 9.15, 9.63], [1.77, 3.75, 6.39], [2.25, 10.78, 0.88], [6.89, 8.38, 7.54], [4.59, 6.28, 1.98], [5.46, 7.69, 4.62], [0.96, 6.31, 11.3], [12.16, 3.27, 11.15], [8.74, 10.43, 6.06], [10.42, 5.49, 9.69], [5.58, 6.1, 9.46], [5.2, 9.48, 2.15], [2.23, 9.87, 5.74], [3.69, 5.47, 4.9], [7.4, 1.85, 0.29], [9.63, 1.17, 4.95], [10.08, 9.88, 11.05], [6.8, 0.87, 5.91], [2.46, 3.92, 0.41], [1.03, 6.53, 8.12], [9.82, 4.54, 3.84], [4.79, 0.28, 8.97], [10.13, 2.07, 1.62], [11.3, 11.29, 1.12], [7.52, 2.42, 3.41], [0.91, 1.39, 1.15]]}}, "density": {"method": "The volume that VASP's r²SCAN gave after the learned potential's quench.", "known_error": "Against 31 measured amorphous metals it was 3% high on average, and its root-mean-square error in a change was 9%.", "g_per_cm3": 7.15}, "resistivity": {"method": "Calculated by the Kubo–Greenwood formula, in r²SCAN without spin, by our plane-wave PAW DFT code, at 500 eV on a shifted 3×3×3 mesh. The formula's delta function is broadened to a half-width of 0.1 eV at 1/e of its height. The conductivity is averaged over the axes. The structure is VASP's relaxed one, with no thermal motion, so the temperature enters only by the Fermi function. Spin–orbit coupling, localisation beyond the cell, and a real sample's impurities, voids and surfaces are left out.", "known_error": "It narrowly missed our bar on 93 measured amorphous metals with under 40% of Mn, Fe and Co. It was about 10% low on average, and the root-mean-square error of the logarithm was 26% (32% among films), against 53% for one constant. By a split made afterwards, the 71 that are based on transition metals give 21% against 28%, with 83% of clearly different pairs in the right order, where our bar is 85%. All ten that measure over 300 µΩ cm came out at 0.4 to 0.7 of that. Only one of the 93 held nitrogen, and none was a boride or phosphide of an early transition metal.", "at_300_k_microohm_cm": 155.0, "at_other_broadenings_microohm_cm": {"0.05 eV": 162.0, "0.2 eV": 151.0, "0.4 eV": 148.0}, "notes_on_the_results": {"cautions": ["Among the checked alloys that were calculated at 100 to 200 µΩ cm, one constant did as well as this method (22%), so a small difference from another such alloy may not be real."]}}, "density_of_states": {"method": "Our sums over the same levels, in r²SCAN without spin, by our plane-wave PAW DFT code, each broadened by exp(−x²/s²) with s = 0.15 eV, and counting both spins.", "known_error": "It wasn't checked against measurements. A measured Sommerfeld coefficient is larger than the bare one, by the electrons' coupling to vibrations and spins.", "at_the_fermi_level_per_ev_and_atom": 0.98}, "run_times": ["r²SCAN ground state and Kubo–Greenwood sums in our DFT code (100 atoms): 377 s on 16 vCPUs (AMD EPYC)."]}